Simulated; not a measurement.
{"subject": "3C-SiC with P on 0.926% of the Si sites (4.5×10²⁰ cm⁻³)", "series": ["Dopants on 0.926% of the Si sites of 3C-SiC (4.5×10²⁰ cm⁻³)", "P on Si in 3C-SiC"], "host": {"name": "3C-SiC", "space_group": "F-43m", "conventional_vectors_ang": {"a": [4.357, 0.0, 0.0], "b": [0.0, 0.0, 4.357], "c": [0.0, -4.357, 0.0]}, "about": "Its lattice was relaxed beforehand in our DFT code, with r²SCAN.", "conduction_edge_at": "X", "valence_edge_at": "Γ"}, "cell": {"about": "One neutral dopant in a periodic cell with the undoped lattice, so the dopants form an ordered array, all of them substitutional, with no pairs, clusters or compensating defects. It doesn't show whether so much can be dissolved, or how much of it would be active in a real sample. In particular, one neutral dopant can't form a negative DX centre by taking another's electron.", "formula": "Si107C108P", "nearest_dopants_apart_ang": 13.1, "vectors_ang": [[13.07, 0.0, 0.0], [0.0, 13.07, 0.0], [0.0, 0.0, 13.07]]}, "structure": {"method": "r²SCAN in VASP 6.6.1 (our patched build), on a k-mesh of 3×3×3, through Γ, with our own optimiser. PBEsol first relaxed 6 starts with no symmetry in a cell of 64 atoms: the dopant on its site, with its neighbours moved out or in, with a bond broken in either of two ways, and shaken. r²SCAN then relaxed the lowest few there, each with the symmetry that it nearly had, and the best once more with no symmetry and a bond stretched. The lowest, and up to three others that might be lower at this concentration, were then relaxed in this cell. A form with less symmetry is taken only if it's lower by about 0.03 eV. In r²SCAN, a dopant whose valence differs from the replaced atom's began with a moment, and unless one is given lost it, or was lower without it. A hybrid's own relaxation, which wasn't run, might trap a carrier that this leaves free.", "site": "Si site, beside 4 C", "point_group": "-43m", "keeps_the_site's_symmetry": true, "dopant's_move_ang": 0.0, "bonds_ang": ["C 1.823", "C 1.823", "C 1.823", "C 1.823"], "the_replaced_atom's_bonds_ang": ["C 1.887", "C 1.887", "C 1.887", "C 1.887"], "atoms_near_the_dopant_ang": ["P 0.000 0.000 0.000", "C 1.052 -1.052 -1.052", "C 1.052 1.052 1.052", "C -1.052 -1.052 1.052", "C -1.052 1.052 -1.052", "Si -0.018 2.182 2.182", "Si 0.018 2.182 -2.182", "Si 0.018 -2.182 2.182", "Si -0.018 -2.182 -2.182", "Si 2.182 -0.018 2.182", "Si 2.182 0.018 -2.182", "Si 2.182 2.182 -0.018", "Si 2.182 -2.182 0.018", "Si -2.182 0.018 2.182", "Si -2.182 -0.018 -2.182", "Si -2.182 2.182 0.018", "Si -2.182 -2.182 -0.018", "C 1.090 -1.090 3.269", "C 1.090 1.090 -3.269", "C 1.090 3.269 -1.090", "C 1.090 -3.269 1.090", "C 3.269 -1.090 1.090", "C 3.269 1.090 -1.090", "C -3.269 -1.090 -1.090", "C -3.269 1.090 1.090", "C -1.090 -1.090 -3.269", "C -1.090 1.090 3.269", "C -1.090 3.269 1.090", "C -1.090 -3.269 -1.090"]}, "lattice_strain": {"method": "r²SCAN in VASP 6.6.1 (our patched build): the doped cell's stress, less the undoped cell's and corrected for the plane waves' cutoff and the forces left on its atoms, over the host's stiffness. This is the strain that would free the cell, to first order, averaged over the dopant's orientations. It includes the free carriers' own effect. The bands below are at the undoped lattice, and the gap's further change is the undoped host's under this strain, in r²SCAN.", "known_error": "Against measured lattices, for 17 dopants in Si, Ge, diamond, GaAs, GaSb and two oxides, the median error in the strain over the dopants' density was 0.25 Å³, or 9%, with every sign right, which passed our check. In those oxides, Nb's in SrTiO₃ was 1% too large, and Sn's in In₂O₃ 37% too small. It has no layered host.", "mean_linear_strain_percent": -0.043, "linear_strain_over_the_dopants'_density_ang3": -0.95, "gap's_further_change_eV": -0.001}, "bands": {"method": "Each method is a self-consistent run in VASP 6.6.1 (our patched build) on the structure above, with a Gaussian smearing of 0.08 eV and no spin–orbit coupling. Our own script unfolds its orbitals by projecting them on the host's Bloch states. A doped cell's band edge is where most of the weight of the host's edge state has gone, so the dopant's own states may lie in the gap beyond it. Where the dopant splits degenerate states, an edge or valley is the mean of those that fold onto one k-point of the cell. Changes are from the same cell with no dopant, and an edge's own shift is against the mean potential at the cores of the host's atoms beyond the dopant's neighbours. A share on an atom is that of the weight within all the atoms' spheres. Carriers count as free where over half of their orbital (or 35%, if that gives a whole number of them) lies on the host's few states nearest the edge, or nearly all on its nearest dozen, and the edge itself holds some. Two filled orbitals that share one such state evenly count as one. The plane waves reach 430 eV, with the PAW files C_GW, P_GW and Si_GW. The undoped host's Fermi surface for that many carriers comes from fine k-meshes of its primitive cell, in the same method, at 0 K, and gives the rigid bands' values. The unfolded band's shift and slope at 2 pairs of k-points then give the values with the dopant, and those with the same carriers in a uniform background in its place. Those points lie away from the array's Bragg planes, on HSE06's surface for the nearest of 0.5, 1, 2 or 3 carriers in the cell. An ordered array also slows an orbital just by mixing in the host's states that it folds nearby, as a random alloy wouldn't. So the slope is divided by that which the same mixture of up to 14 of the nearest would have in the rigid bands. The Fermi level and the edges keep the array's repulsion between those states, except among nearly level ones, whose mean is taken. The optical mass is ne²/ε₀ωp², with ωp unscreened, so a measured plasma edge lies lower by about √ε∞. It has no enhancement by phonons. None of these functionals has the carriers' dynamical screening, which narrows a real doped crystal's gap, and only the hybrid has part of their exchange.", "known_error": "The masses missed our check against measured plasma energies: for 10 pairs of host and dopant, HSE06's median error was 32%, and the meta-GGAs' 19 to 34%. In HSE06, Mo in In₂O₃ got no mass, and counts as a miss. P in Ge was within 1%, Sn in In₂O₃ about 10% too light, C in GaAs 45% too heavy, and Nb in SrTiO₃ 65% too light. Two labs' masses for Al in ZnO themselves differ by a factor of 1.8. The rise of the absorption edge, or of the Fermi level over the valence edge, missed our check: for 10 donors in oxides and GaN, HSE06's was always above the measured one, by a median of 0.24 eV, or 82%, and the meta-GGAs' by 0.23 to 0.29 eV. It had the right order in 39 of the 41 pairs of one lab's samples that differ by over 0.05 eV. The gap's narrowing by carriers missed our check: for Si in β-Ga₂O₃ and Zn in GaAs, HSE06 gave only about 12% of that inferred from measurements, and the meta-GGAs about 5%. In our tests on F in ZnO and Al in Si, a cutoff of 620 eV with finer grids moved the meta-GGAs' change of gap, Fermi level and mass by at most 1%. For Al in 54 atoms of Si, a finer k-mesh moved HSE06's by 3%, 1% and under 1%. The array's shape matters. For 147 dopants in two shapes of cell, scaled to one concentration, r²SCAN's change of gap differed by a median of 0.012 eV (28% of it), and for one in ten by over 0.04 eV, or more than its own size. Between two shapes of cell, for 120 donors and acceptors in r²SCAN, the dopant's effect on the Fermi level differed by a median of 0.006 eV (2% of its depth), and for one in ten by over 0.04 eV (9%). Its effect on the mass differed by under 4% of the mass for nine in ten.", "r²SCAN, a meta-GGA": {"k_mesh": "4×4×4, shifted off Γ", "spin": "It was run without spin.", "outcome": "Each dopant gives 1 free electron to the host's conduction band, or 4.5×10²⁰ cm⁻³.", "undoped_gap_eV": 1.72, "gap_change_eV": -0.011, "conduction_edge": {"shift_eV": -0.024, "weight_kept_percent": 99, "on_the_dopant_percent": 1.6}, "valence_edge": {"shift_eV": -0.013, "weight_kept_percent": 99, "on_the_dopant_percent": 0.2}, "free_electrons": {"with_the_dopant": {"fermi_level_above_the_conduction_edge_eV": 0.299, "fermi_level_above_the_valence_edge_eV": 2.009, "optical_mass_in_electron_masses": 0.327, "unscreened_plasma_energy_eV": 1.37}, "undoped_in_a_uniform_background": {"gap_change_eV": -0.004, "fermi_level_above_the_conduction_edge_eV": 0.305, "optical_mass_in_electron_masses": 0.326, "unscreened_plasma_energy_eV": 1.38}, "undoped_with_rigid_bands": {"fermi_level_above_the_conduction_edge_eV": 0.305, "optical_mass_in_electron_masses": 0.326, "unscreened_plasma_energy_eV": 1.38, "states_at_the_fermi_level_per_eV_cm3": 2.3e+21}, "rigid_bands'_change_with_spin_orbit_coupling": {"fermi_level's_depth_eV": -0.001, "optical_mass_percent": 0}}, "band_at_the_fermi_surface": {"slope_over_the_undoped_band's": 1.0, "at_each_pair_of_k_points": [0.99, 1.0], "with_only_the_seven_nearest_put_down_to_the_array": 0.99, "with_the_array's_own_slowing": 0.98, "weight_kept_percent": 98, "on_the_dopant_percent": 1.9, "mostly_in_its_shell": "d", "on_the_replaced_atom_when_undoped_percent": 0.6}}, "TASK, a meta-GGA made for band gaps": {"k_mesh": "4×4×4, shifted off Γ", "spin": "It was run without spin.", "outcome": "Each dopant gives 1 free electron to the host's conduction band, or 4.5×10²⁰ cm⁻³.", "undoped_gap_eV": 1.99, "gap_change_eV": -0.021, "conduction_edge": {"shift_eV": -0.034, "weight_kept_percent": 99, "on_the_dopant_percent": 1.6}, "valence_edge": {"shift_eV": -0.014, "weight_kept_percent": 99, "on_the_dopant_percent": 0.2}, "free_electrons": {"with_the_dopant": {"fermi_level_above_the_conduction_edge_eV": 0.319, "fermi_level_above_the_valence_edge_eV": 2.288, "optical_mass_in_electron_masses": 0.309, "unscreened_plasma_energy_eV": 1.41}, "undoped_in_a_uniform_background": {"gap_change_eV": -0.014, "fermi_level_above_the_conduction_edge_eV": 0.325, "optical_mass_in_electron_masses": 0.307, "unscreened_plasma_energy_eV": 1.42}, "undoped_with_rigid_bands": {"fermi_level_above_the_conduction_edge_eV": 0.324, "optical_mass_in_electron_masses": 0.307, "unscreened_plasma_energy_eV": 1.42, "states_at_the_fermi_level_per_eV_cm3": 2.2e+21}}, "band_at_the_fermi_surface": {"slope_over_the_undoped_band's": 1.0, "at_each_pair_of_k_points": [1.0, 1.0], "with_only_the_seven_nearest_put_down_to_the_array": 1.0, "with_the_array's_own_slowing": 0.98, "weight_kept_percent": 98, "on_the_dopant_percent": 1.9, "mostly_in_its_shell": "d", "on_the_replaced_atom_when_undoped_percent": 0.6}}, "LAK, a meta-GGA made for gaps and bonding": {"k_mesh": "4×4×4, shifted off Γ", "spin": "It was run without spin.", "outcome": "Each dopant gives 1 free electron to the host's conduction band, or 4.5×10²⁰ cm⁻³.", "undoped_gap_eV": 2.135, "gap_change_eV": -0.023, "conduction_edge": {"shift_eV": -0.036, "weight_kept_percent": 99, "on_the_dopant_percent": 1.7}, "valence_edge": {"shift_eV": -0.013, "weight_kept_percent": 99, "on_the_dopant_percent": 0.2}, "free_electrons": {"with_the_dopant": {"fermi_level_above_the_conduction_edge_eV": 0.29, "fermi_level_above_the_valence_edge_eV": 2.402, "optical_mass_in_electron_masses": 0.337, "unscreened_plasma_energy_eV": 1.35}, "undoped_in_a_uniform_background": {"gap_change_eV": -0.015, "fermi_level_above_the_conduction_edge_eV": 0.296, "optical_mass_in_electron_masses": 0.335, "unscreened_plasma_energy_eV": 1.36}, "undoped_with_rigid_bands": {"fermi_level_above_the_conduction_edge_eV": 0.295, "optical_mass_in_electron_masses": 0.336, "unscreened_plasma_energy_eV": 1.36, "states_at_the_fermi_level_per_eV_cm3": 2.4e+21}}, "band_at_the_fermi_surface": {"slope_over_the_undoped_band's": 1.0, "at_each_pair_of_k_points": [1.0, 1.0], "with_only_the_seven_nearest_put_down_to_the_array": 1.0, "with_the_array's_own_slowing": 0.98, "weight_kept_percent": 97, "on_the_dopant_percent": 2.1, "mostly_in_its_shell": "d", "on_the_replaced_atom_when_undoped_percent": 0.7}}, "no_result": {"HSE06": "It wasn't run in this cell."}, "agreement": "The methods agree on the number of free carriers. At the undoped lattice the gap narrows in r²SCAN, TASK and LAK. Against the rigid bands', the optical mass changes by no more than 8% in r²SCAN, TASK and LAK."}, "run_times": ["PBEsol relaxation of a doped cell in VASP, 6 runs (64 atoms): 103 to 420 s each on 8 vCPUs (AMD EPYC).", "r²SCAN relaxation of a doped cell in VASP (64 atoms): 418 s on 16 vCPUs (AMD EPYC).", "r²SCAN relaxation of a doped cell in VASP, 2 runs (64 to 216 atoms): 1,355 to 2,854 s each on 32 vCPUs (AMD EPYC).", "r²SCAN bands of the doped cell in VASP (216 atoms): 1,562 s on 32 vCPUs (AMD EPYC).", "r²SCAN stress of the doped cell in VASP (216 atoms): 976 s on 32 vCPUs (AMD EPYC).", "r²SCAN stress of the undoped cell in VASP (216 atoms): 1,620 s on 32 vCPUs (AMD EPYC).", "r²SCAN bands of the undoped cell in VASP (216 atoms): 1,321 s on 32 vCPUs (AMD EPYC).", "r²SCAN bands of the undoped cell with carriers in a uniform background in VASP (216 atoms): 1,504 s on 32 vCPUs (AMD EPYC).", "TASK bands of the doped cell in VASP (216 atoms): 1,115 s on 32 vCPUs (AMD EPYC).", "TASK bands of the undoped cell in VASP (216 atoms): 814 s on 32 vCPUs (AMD EPYC).", "TASK bands of the undoped cell with carriers in a uniform background in VASP (216 atoms): 1,778 s on 32 vCPUs (AMD EPYC).", "LAK bands of the doped cell in VASP (216 atoms): 1,633 s on 32 vCPUs (AMD EPYC).", "LAK bands of the undoped cell in VASP (216 atoms): 1,505 s on 32 vCPUs (AMD EPYC).", "LAK bands of the undoped cell with carriers in a uniform background in VASP (216 atoms): 1,696 s on 32 vCPUs (Intel Xeon)."]}